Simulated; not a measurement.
{"formula": "YMn3Al4O12", "space_group": "Im-3", "property": "electric field gradients and quadrupole couplings", "method": {"name": "r²SCAN+U (U = 1.7 eV on Mn)", "program": "dft", "known_error": "In our tests on 74 crystals, none a known magnet or with a U, 83 quadrupole couplings lay typically 10% from the measured ones, but small ones can be far off, and in four salts with nearly degenerate d orbitals Fe's Mössbauer splittings were mostly 1.6 to 3 times too large."}, "notes": ["The gradients are for atoms at rest. Vzz is the tensor's principal value of largest size. A coupling is the size of eQVzz/h, for the isotope's tabulated quadrupole moment Q (Stone, IAEA, INDC(NDS)-0833, 2021).", "The gradients are those of the magnetic state, whose order, uneven filling of the orbitals or slight distortion can give a site a gradient or an asymmetry that the structure's symmetry forbids. Where it makes a site's atoms differ, the largest is given. An NQR line leaves out the hyperfine field of that order, which would split it.", "The remaining notes are on the crystal's structure and ground state.", "In our tests on oxides, the gap in r²SCAN with a U missed measured ones by 0.5 eV on average, and was about as often too wide as too narrow.", "r²SCAN+U can choose the wrong magnetic order, or give one to a crystal that really has none."], "caution": "The crystal's structure or ground state is in some doubt; see the notes after the results.", "values": {"sites": {"Y": {"Vzz_1e21_V_per_m2": 0.0}, "Mn": {"Vzz_1e21_V_per_m2": 8.72, "asymmetry": 0.36, "isotope": "55Mn", "quadrupole_coupling_size_MHz": 69.5, "highest_NQR_line_MHz": 20.4}, "Al": {"Vzz_1e21_V_per_m2": -0.112, "asymmetry": 0.0, "Vzz_axis": "along ⟨111⟩", "isotope": "27Al", "quadrupole_coupling_size_MHz": 0.396, "highest_NQR_line_MHz": 0.119}, "O": {"Vzz_1e21_V_per_m2": -3.99, "asymmetry": 0.54, "isotope": "17O", "quadrupole_coupling_size_MHz": 2.47, "highest_NQR_line_MHz": 0.705}}}, "structure": {"cell": {"a": 7.174}, "sites": [["Y", "2a", 0, 0, 0], ["Mn", "6b", 0, 0.5, 0.5], ["Al", "8c", 0.25, 0.25, 0.25], ["O", "24g", 0, 0.181, 0.3021]], "relaxed_in": "r²SCAN+U (U = 1.7 eV on Mn)", "starting_structure": "a calculated one from the Open Quantum Materials Database"}, "ground_state": {"method": "r²SCAN+U", "program": "dft", "energy_above_hull_meV_per_atom": 2, "magnetic_order": "antiferromagnetic"}, "notes_on_the_results": {"notes": ["By Löwdin's projections, Al's p orbital along the axis of Vzz holds 0.46 electrons, and the two across it 0.46 each on average. These counts move charge from anions to cations, so they compare only between sites with like neighbours, and to about 0.03 electron. So small an imbalance says little about the gradient.", "The remaining notes are on the crystal's structure and ground state.", "The electrons with a U may settle in several states, and this is the lowest that a search found in this cell."]}, "run_times": {"this_property": ["r²SCAN+U single point with electric field gradients (40 atoms, 108 k-points, spin-polarised): 19 s on 16 vCPUs (Intel Xeon).", "r²SCAN+U single point (40 atoms, 108 k-points, spin-polarised): 19 s on 16 vCPUs (Intel Xeon).", "Together these used 10 vCPU-minutes."]}}